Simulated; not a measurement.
{"formula": "BaCu2P4", "space_group": "Fddd", "property": "electric field gradients and quadrupole couplings", "method": {"name": "r²SCAN", "program": "dft", "known_error": "In our tests on 74 crystals, 83 quadrupole couplings of various elements lay typically 10% from the measured ones, and within 25% four times in five, though small ones can be far off."}, "notes": ["The gradients are for atoms at rest. Vzz is the tensor's principal value of largest size. A coupling is the size of eQVzz/h, for the isotope's tabulated quadrupole moment Q (Stone, IAEA, INDC(NDS)-0833, 2021)."], "caution": "Some of these results are doubtful; see the notes after them.", "values": {"sites": {"Ba": {"Vzz_1e21_V_per_m2": 9.94, "asymmetry": 0.14, "isotope": "137Ba", "quadrupole_coupling_size_MHz": 56.7, "highest_NQR_line_MHz": 28.5}, "Cu": {"Vzz_1e21_V_per_m2": 1.54, "asymmetry": 0.48, "Vzz_axis": "at 65° to its shortest bond (to P)", "isotope": "63Cu", "quadrupole_coupling_size_MHz": 8.21, "highest_NQR_line_MHz": 4.26}, "P": {"Vzz_1e21_V_per_m2": -10.6, "asymmetry": 0.71}}}, "structure": {"origin_choice": 2, "cell": {"a": 5.436, "b": 10.205, "c": 18.949}, "sites": [["Ba", "8a", 0.125, 0.125, 0.125], ["Cu", "16g", 0.125, 0.125, 0.5033], ["P", "32h", 0.0578, 0.3154, 0.5707]], "relaxed_in": "r²SCAN", "starting_structure": "a calculated one from the Materials Project"}, "ground_state": {"method": "r²SCAN", "program": "dft", "energy_above_hull_meV_per_atom": 0, "magnetic_order": "none"}, "notes_on_the_results": {"notes": ["By Löwdin's projections, Cu's d orbitals hold 9.72 electrons, and dxy + dx²−y² − (dxz + dyz)/2 − dz² is 0.00, with z along the axis of Vzz. These counts move charge from anions to cations, so they compare only between sites with like neighbours, and to about 0.03 electron. A positive imbalance makes Vzz more positive, but uneven p orbitals, which aren't counted, often outweigh it.", "At Ba and P, a coarser mesh of k-points may change the gradient by up to a quarter, or by 0.04 × 10²¹ V/m² where it is small."]}, "run_times": {"this_property": ["r²SCAN single point with electric field gradients, 2 runs (14 atoms): 7 s (324 k-points) and 20 s (768 k-points) on 16 vCPUs (AMD EPYC).", "r²SCAN single point (14 atoms, 324 k-points): 11 s on 16 vCPUs (AMD EPYC).", "Together these used 10 vCPU-minutes."]}}